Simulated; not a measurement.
{"defect": "In in place of Al", "place": "5.1 Å into the amorphous Al₂O₃ from interface 1, the upper As-terminated (001) face of In₀.₅Ga₀.₅As under Al₂O₃", "stack": "Al₂O₃ on As-terminated In₀.₅Ga₀.₅As(001)", "series": ["In on the Al site of amorphous Al₂O₃ in a stack of Al₂O₃ on As-terminated In₀.₅Ga₀.₅As(001), by its depth at interface 1, the upper As-terminated (001) face of In₀.₅Ga₀.₅As under Al₂O₃"], "model": "The clean cell has 247 atoms and is 11.8 × 11.7 Å in the plane. It repeats 20 Å of In₀.₅Ga₀.₅As and 12 Å of amorphous Al₂O₃, with no vacuum. The cell is a periodic stack of 20 Å of In₀.₅Ga₀.₅As(001), at its own r²SCAN lattice in the plane, and 12 Å of amorphous Al₂O₃, of about 3.2 g/cm³. The alloy is ordered, with In and Ga in alternate planes that are normal to the interface. The channel's two faces have 13 As–Al and 4 As–H bonds, and 4 As–As between their own atoms. The film has just enough oxygen to close every shell. The learned potentials NEP89 and PET-MAD melted the film and cooled it over about 110 ps, with restraints that kept the faces' chosen bonds, the layers and a small dipole, and kept it from crystallising. It was chosen from several such quenches for a clean gap and a weak field in the channel, in r²SCAN. r²SCAN made and undid 12 defects in it, to let it settle, and relaxed its atoms and its period. A real interface has many local structures, and this is only one model. Its faces' As was allowed to bond to the film's metal but not to O, which sets a large dipole. Seven As atoms there are threefold. In HSE06 the film's bands, and probably its defects' levels with them, lie 1.7 eV lower against the channel than on a cation-terminated (001) face, and the barrier for electrons is 1.1 eV in place of 2.8. Measured barriers are nearer the latter.", "method": "Plane-wave PAW DFT in our DFT code, with waves that fade out about a cutoff of 510 eV and end at 561, the one k-point (¼, ¼, ¼) and 0.01 eV of Gaussian smearing. The meta-GGA r²SCAN and the screened hybrid HSE06 each relaxed all the atoms, at a fixed lattice. The learned potential PET-MAD, which knows no charge, relaxed 42 starts near this site and proposed 12 forms. Rough neutral single points, and then the relaxed states' orbitals, suggested which charges could be stable with the Fermi level between about -1.6 and 1.6 eV on HSE06's scale below. No charge past ±4 was tried, nor past ±2 in a cell that differs from the clean one only by an O atom or an added H. r²SCAN relaxed the likeliest forms, and some that were built by rule, with the charge 0, −1 or −2. In each charge that it held, it also relaxed any new form among the lowest two that another learned potential found from those forms and 32 or more distortions. That search had two rounds, whose starts and forms are counted together, repeats included. The second had more and other distortions, and handed up to twice as many forms to r²SCAN. HSE06 relaxed the lowest of them and further starts, with the charge 0, −1 or −2. Each charge's lowest state was then solved again, in every functional, with a free spin and a search for lower electronic states. A charge counts only if it stays at the defect. Its periodic images are removed by this study's own solution of Komsa and Pasquarello's model, with a Gaussian charge and a fitted dipole between layers of calculated permittivity, lined up at the far atoms. As a check, HSE06 relaxed each state again in a cell of twice the area, without that search. A layer's band edges are calculated apart, in the same functional on a k-mesh, and lined up by the potential at its inner atoms. They are the bulk material's, and lack a thin layer's confinement, though a monolayer's are those of the lone sheet. A crystal's have r²SCAN's shift from spin–orbit coupling, which nothing else has, and a glass's lie in the tails of its bands. No energy has vibrations or temperature.", "known_errors": "Against 10 measured levels of dangling bonds at Si and SiC under SiO₂, HSE06 was 0.58 eV off on average (28% of the gap). That failed our check, as it did no better between like cases than predicting no change. On Si its +1/0 levels were on average 0.31 eV too low (28%), and its 0/−1 levels 0.13 eV too high (12%). On SiC those of a C adatom over a second-layer C, which may not be the measured centre, were 2.01 eV too high (62%). Against 46 measured levels of main-group defects in bulk crystals, placed in the middle of such stacks' channels, HSE06 gave a value for 43, and was 0.13 eV off on average (7% of the gap). That missed our marks, but beat predicting no change between like cases. Against 24 measured levels of transition metals placed likewise, HSE06 was 0.18 eV off on average (13% of the gap). That passed our check. Against 9 measured levels in insulators, which are less surely assigned, HSE06 gave a value for 7, and was 0.54 eV off on average (8% of the insulator's calculated gap), mostly too low. That missed our marks, but beat predicting no change between like cases. Against 36 measured valence offsets at insulators, HSE06 was 0.73 eV off on average (36% of their size), mostly too low. That missed our marks, but beat predicting no change between like cases. HSE06's isotropic hyperfine couplings were a median of 22% from 9 measured ones. That missed our marks, but beat predicting no change between like cases. This stack's HSE06 barrier for holes from In₀.₅Ga₀.₅As into amorphous Al₂O₃, as a mean over its interfaces, is 1.17 eV (44%) over one laboratory's measurement. This stack's HSE06 barrier for electrons from the valence edge of In₀.₅Ga₀.₅As into amorphous Al₂O₃, as a mean over its interfaces, is 1.76 eV (52%) under the median of 2 laboratories' measurements. A 4×4 k-mesh moved r²SCAN's formation energies of seven defects by up to 0.03 eV (about 1%) in a stack on Si that is 12 Å wide, and a Si vacancy's by 0.18 eV (about 5%) in one of 11 Å. The search for forms had one round unless the method says two, and it can miss a lower one, above all in a glass. After one round, a harder search put some charge over 0.1 eV lower in r²SCAN in 18 of 70 random defects, by 0.55 eV on average (19% of those formation energies) and up to 1.3. After two, a third round did so in 8 of 50 others, by 0.47 eV on average (23% of those formation energies) and up to 1.0. A state with fewer than two unpaired electrons had our DFT code's light search for lower electronic states, and its standard one lowered none of 180 such states. In 139 defects, VASP's r²SCAN levels on the same structures differed by 0.02 eV on average (0.8% of the first layer's HSE06 gap).", "notes": ["In HSE06 these atoms have left their sites in the clean stack, by up to 1.8 Å: in charge −1 and −2, O212. The energies and levels of such a charge include that rearrangement.", "A cell of twice the area moves HSE06's energy of charge 0 by +0.28 eV and −2 by +0.31 eV, so the values aren't converged to better than that.", "The defect may have further levels in its own layer's wider gap, since a charge whose orbital lies in the bands of In₀.₅Ga₀.₅As can't be kept on it here.", "A level within about 1 eV of an edge of amorphous Al₂O₃ may be that of a carrier which the glass traps by itself, beside the defect.", "At a level outside the gap of In₀.₅Ga₀.₅As, one of the two charges would in time give its carrier to those bands. It stays at the defect here, since this thin cell's gap is wider or its own atoms hold it."], "conventions": "Edges, levels and orbitals count from each functional's own valence edge of In₀.₅Ga₀.₅As, where that layer comes nearest to the defect. A formation energy has the Fermi level there, and exchanges atoms with tetragonal In and fcc Al. A solid element has its r²SCAN structure, a dense k-mesh, and no spin unless it's Cr, Mn, Fe, Co or Ni. A hybrid's energy for a metal is a doubtful zero, as the program often warned there of an unstable state, and its search lowered Co and Ni by 0.1 to 0.3 eV an atom. Atoms keep their numbers in the clean stack. The near atoms' places count from the defect's centre, with z across the layers. Each is at its periodic image nearest that, so a bond may cross the cell's edge. An IAO charge is an atom's charge in our DFT code's intrinsic atomic orbitals. A distortion includes any shift of whole layers against each other, which so small a cell can exaggerate.", "the_site_in_the_clean_stack_in_HSE06": {"atoms": [{"atom": "Al123", "bonds_angstrom": ["O 1.762", "O 1.768", "O 1.768", "O 1.849", "O 2.166"], "iao_charge": 1.33}]}, "band_edges_eV": {"HSE06": {"In₀.₅Ga₀.₅As": {"valence": 0.0, "conduction": 0.52}, "amorphous Al₂O₃": {"valence": -3.87, "conduction": 1.57}}, "HISS": {"In₀.₅Ga₀.₅As": {"valence": 0.0, "conduction": 0.84}, "amorphous Al₂O₃": {"valence": -4.48, "conduction": 2.03}}, "TASK": {"In₀.₅Ga₀.₅As": {"valence": 0.0, "conduction": 0.83}, "amorphous Al₂O₃": {"valence": -3.58, "conduction": 2.54}}, "r²SCAN": {"In₀.₅Ga₀.₅As": {"valence": 0.0, "conduction": 0.19}, "amorphous Al₂O₃": {"valence": -3.21, "conduction": 1.16}}, "G₀W₀ from HSE06, in the bulk crystal, on HSE06's scale, with no like correction to the defect's levels": {"known_error": "G₀W₀'s edges aren't shown to be better than the hybrids'. It has no vertex terms or vibrations, its gap of Si is 1.41 eV, or 26% over the 1.12 measured at room temperature, and a start from r²SCAN made seven crystals' gaps 6 to 15% narrower.", "In₀.₅Ga₀.₅As": {"valence": -0.53, "conduction": 0.14}}}, "lowest held charges as the Fermi level rises through the gap of In₀.₅Ga₀.₅As": {"HSE06": ["0"], "HISS": ["0"], "TASK": ["0", "−2"], "r²SCAN": ["0"]}, "charge_transition_levels": [{"charges": "0/−1", "eV": {"HSE06": 1.21, "HISS": 1.53, "TASK": 1.43, "r²SCAN": 0.92}, "against In₀.₅Ga₀.₅As": {"over the conduction edge": ["HSE06", "HISS", "TASK", "r²SCAN"]}, "in_HSE06": {"both_charges_can_be_the_lowest": false, "mass_weighted_distortion_angstrom_root_u": 25.4, "note": "The two charges differ in their bonds, so the distortion and any relaxation energy include that rebonding, which may have a barrier.", "from the edges of In₀.₅Ga₀.₅As, eV": {"over_valence": 1.21, "under_conduction": -0.69}, "from the edges of amorphous Al₂O₃, eV": {"over_valence": 5.08, "under_conduction": 0.36}, "eV in a cell of twice the area": 1.07}}, {"charges": "0/−2", "eV": {"HSE06": 0.78, "HISS": 1.02, "TASK": 0.79, "r²SCAN": 0.56}, "against In₀.₅Ga₀.₅As": {"over the conduction edge": ["HSE06", "HISS", "r²SCAN"], "in the gap": ["TASK"]}, "in_HSE06": {"both_charges_can_be_the_lowest": true, "mass_weighted_distortion_angstrom_root_u": 24.1, "note": "The two charges differ in their bonds, so the distortion and any relaxation energy include that rebonding, which may have a barrier.", "from the edges of In₀.₅Ga₀.₅As, eV": {"over_valence": 0.78, "under_conduction": -0.26}, "from the edges of amorphous Al₂O₃, eV": {"over_valence": 4.65, "under_conduction": 0.79}, "eV in a cell of twice the area": 0.8}}, {"charges": "−1/−2", "eV": {"HSE06": 0.36, "HISS": 0.51, "TASK": 0.16, "r²SCAN": 0.19}, "against In₀.₅Ga₀.₅As": {"in the gap": ["HSE06", "HISS", "TASK", "r²SCAN"]}, "in_HSE06": {"both_charges_can_be_the_lowest": false, "note": "The two charges differ in their bonds, so the distortion and any relaxation energy include that rebonding, which may have a barrier.", "from the edges of In₀.₅Ga₀.₅As, eV": {"over_valence": 0.36, "under_conduction": 0.16}, "from the edges of amorphous Al₂O₃, eV": {"over_valence": 4.22, "under_conduction": 1.22}, "eV in a cell of twice the area": 0.52}}], "U = E(q+1) + E(q−1) − 2E(q), in eV, by q": {"−1": {"HSE06": -0.86, "HISS": -1.02, "TASK": -1.27, "r²SCAN": -0.72}}, "charge_states": [{"charge": "0", "formation_energy_eV": {"HSE06": 4.22, "HISS": 4.31, "r²SCAN": 4.11}, "in_HSE06": {"net_spin_moment_mu_B": 0, "atoms": [{"atom": "In248", "bonds_angstrom": {"O219": 2.009, "O226": 2.022, "O203": 2.061, "O212": 2.113}, "bond_angles_degrees": [86.0, 93.6, 96.8, 103.5, 127.7, 140.6], "iao_charge": 1.33}, {"atom": "O137", "bonds_angstrom": {"Al178": 1.788, "Al192": 1.814, "Al138": 1.931}, "bond_angles_degrees": [92.8, 110.9, 153.2], "iao_charge": -0.9, "iao_charge_in_the_clean_stack": -0.89}, {"atom": "Al157", "bonds_angstrom": {"O132": 1.73, "O168": 1.802, "O125": 1.811, "O154": 1.837}, "bond_angles_degrees": [91.8, 98.4, 102.3, 107.3, 125.3, 135.7], "iao_charge": 1.35, "iao_charge_in_the_clean_stack": 1.31}, {"atom": "O139", "bonds_angstrom": {"Al189": 1.735, "Al223": 1.823, "Al158": 1.94}, "bond_angles_degrees": [89.9, 108.9, 134.5], "iao_charge": -0.9, "iao_charge_in_the_clean_stack": -0.89}, {"atom": "Al155", "bonds_angstrom": {"O243": 1.734, "O226": 1.734, "O174": 1.739, "O164": 1.796}, "bond_angles_degrees": [88.1, 102.5, 104.4, 109.7, 122.9, 123.3], "iao_charge": 1.38, "iao_charge_in_the_clean_stack": 1.34}, {"atom": "O143", "bonds_angstrom": {"Al189": 1.765, "Al122": 1.947, "Al166": 1.989}, "bond_angles_degrees": [93.5, 125.1, 129.1], "iao_charge": -0.89, "iao_charge_in_the_clean_stack": -0.91}, {"atom": "Al158", "bonds_angstrom": {"O116": 1.754, "O219": 1.806, "O132": 1.82, "O198": 1.836, "O139": 1.94}, "iao_charge": 1.29, "iao_charge_in_the_clean_stack": 1.3}, {"atom": "Al184", "bonds_angstrom": {"O215": 1.713, "O187": 1.78, "O172": 1.794, "O221": 1.828}, "bond_angles_degrees": [86.3, 91.3, 96.1, 112.2, 121.5, 145.8], "iao_charge": 1.38, "iao_charge_in_the_clean_stack": 1.35}], "new_bonds_angstrom": {"Al122–O143": 1.95, "O137–Al138": 1.93, "O139–Al158": 1.94, "Al166–O209": 2.09, "O167–Al173": 2.1, "O187–Al230": 1.89, "O203–In248": 2.06, "O212–In248": 2.11, "O219–In248": 2.01, "O222–Al223": 2.17, "O226–In248": 2.02}, "broken_bonds_angstrom": {"O137–Al157": 2.66, "O139–Al155": 3.6, "O143–Al158": 3.27, "Al184–O214": 2.72, "O187–Al194": 2.64}, "largest_move_of_a_host_atom_angstrom": {"within 5 Å": 1.11, "beyond": 0.76}, "included_correction_for_periodic_images_eV": 0.0, "near_atoms_angstrom": {"In248": [0.0, 0.0, 0.0], "O219": [0.01, 1.43, -1.41], "O226": [0.69, -1.87, 0.33], "O203": [0.1, 0.25, 2.04], "O212": [-1.99, -0.65, -0.32], "O204": [-1.84, 1.85, 0.33], "O143": [2.27, 1.27, 0.79], "O139": [2.42, 0.19, -1.65], "Al213": [-1.77, 1.86, -1.48], "Al122": [1.82, 0.58, 2.55], "Al109": [-3.16, 0.5, 0.54], "Al216": [-1.27, 1.01, 2.81], "O220": [-0.75, -1.29, -2.92], "Al235": [-0.26, -3.06, 1.2], "Al158": [1.51, 1.75, -2.36], "O125": [0.48, 3.45, 0.38], "Al155": [1.69, -3.1, -0.38], "Al189": [3.48, 0.69, -0.37], "Al138": [-1.32, 3.41, 1.12], "O116": [1.17, 0.73, -3.74], "Al166": [2.05, 3.17, 1.34], "O172": [-3.64, 1.26, -1.38], "O174": [3.31, -2.48, -0.23], "O243": [1.01, -3.6, -1.89], "Al157": [0.13, 4.04, -1.3], "Al223": [2.67, -0.43, -3.34], "O154": [-1.64, 3.66, -1.65], "O132": [0.82, 3.39, -2.75], "O164": [0.97, -4.27, 0.79], "O198": [3.13, 2.62, -2.41], "O187": [4.86, 1.66, -0.8], "O221": [-4.87, 1.75, 0.84], "O137": [-1.07, 5.28, 0.72], "Al184": [-5.24, 1.96, -0.94], "O168": [1.11, 5.53, -1.04], "Al192": [0.69, 5.72, 0.73], "Al178": [-2.81, 5.65, 0.95], "O215": [-5.65, 3.57, -1.33]}}, "change of HSE06's formation energy in a cell of twice the area, eV": 0.28, "higher_forms_without_the_electronic_search": {"r²SCAN": [{"eV_higher": 0.3, "net_spin_moment_mu_B": 0, "new_bonds_angstrom": {"As100–Al117": 2.62, "Al179–O212": 1.84, "O203–Al235": 1.97, "O212–In248": 2.03, "O219–Al236": 2.12, "O219–In248": 2.09, "O220–In248": 2.08, "O226–In248": 1.98}, "broken_bonds_angstrom": {"Al109–O212": 2.64, "Al117–O220": 3.03}}, {"eV_higher": 0.36, "net_spin_moment_mu_B": 0, "new_bonds_angstrom": {"O137–Al138": 2.09, "Al166–O209": 2.18, "O167–Al173": 2.23, "O187–Al230": 1.98, "O203–In248": 2.07, "O204–In248": 2.4, "O212–In248": 2.07, "O219–Al236": 2.12, "O219–In248": 2.02, "O226–In248": 2.04}, "broken_bonds_angstrom": {"Al155–O164": 3.02, "Al184–O214": 2.64, "O187–Al194": 2.59}}, {"eV_higher": 0.66, "net_spin_moment_mu_B": 0, "new_bonds_angstrom": {"O203–Al235": 2.0, "O212–In248": 2.01, "O219–In248": 1.99, "O220–In248": 2.15, "O226–In248": 1.96}, "broken_bonds_angstrom": {"O139–Al155": 2.82, "Al184–O214": 2.75}}, {"eV_higher": 0.95, "net_spin_moment_mu_B": 0, "new_bonds_angstrom": {"Al117–O212": 2.14, "Al179–O212": 2.03, "O203–In248": 2.25, "O204–In248": 2.29, "O212–In248": 2.14, "O219–In248": 2.05, "O226–In248": 2.01}, "broken_bonds_angstrom": {"Al109–O212": 2.84, "Al155–O164": 2.96, "Al184–O221": 2.31}}]}}, {"charge": "−1", "formation_energy_eV": {"HSE06": 5.43, "HISS": 5.84, "r²SCAN": 5.03}, "in_HSE06": {"net_spin_moment_mu_B": 1, "atoms": [{"atom": "In248", "bonds_angstrom": {"O226": 2.057, "O220": 2.142, "O219": 2.161, "O212": 2.248}, "bond_angles_degrees": [69.7, 76.1, 103.6, 107.4, 111.2, 137.7], "iao_charge": 0.97}, {"atom": "Al109", "bonds_angstrom": {"O239": 1.793, "O221": 1.832, "O238": 1.839, "O204": 1.848, "O172": 1.96}, "iao_charge": 1.26, "iao_charge_in_the_clean_stack": 1.27}, {"atom": "O212", "bonds_angstrom": {"Al199": 1.813, "Al179": 1.862, "Al117": 1.909, "In248": 2.248}, "bond_angles_degrees": [89.4, 98.0, 101.9, 112.2, 121.3, 134.6], "iao_charge": -0.87, "iao_charge_in_the_clean_stack": -0.91}, {"atom": "Al117", "bonds_angstrom": {"O201": 1.728, "O232": 1.817, "O145": 1.841, "O212": 1.909}, "bond_angles_degrees": [79.2, 84.2, 105.5, 120.1, 122.4, 131.3], "iao_charge": 1.31, "iao_charge_in_the_clean_stack": 1.3}, {"atom": "O220", "bonds_angstrom": {"Al225": 1.735, "Al236": 1.771, "In248": 2.142}, "bond_angles_degrees": [100.3, 126.7, 128.0], "iao_charge": -0.9, "iao_charge_in_the_clean_stack": -0.92}, {"atom": "Al184", "bonds_angstrom": {"O215": 1.733, "O187": 1.748, "O172": 1.767, "O214": 1.947}, "bond_angles_degrees": [82.3, 96.2, 109.3, 111.4, 127.0, 128.4], "iao_charge": 1.35, "iao_charge_in_the_clean_stack": 1.35}, {"atom": "O221", "bonds_angstrom": {"Al129": 1.777, "Al109": 1.832, "Al194": 1.943}, "bond_angles_degrees": [110.4, 111.0, 113.1], "iao_charge": -0.89, "iao_charge_in_the_clean_stack": -0.86}], "new_bonds_angstrom": {"Al117–O212": 1.91, "Al179–O212": 1.86, "O203–Al235": 2.02, "O206–Al234": 2.28, "O212–In248": 2.25, "O219–Al236": 2.04, "O219–In248": 2.16, "O220–In248": 2.14, "O226–In248": 2.06}, "broken_bonds_angstrom": {"Al109–O212": 3.11, "Al117–O220": 2.67, "Al184–O221": 2.29}, "largest_move_of_a_host_atom_angstrom": {"within 5 Å": 1.75, "beyond": 0.27}, "hirshfeld_spins": {"In248": 0.4, "O212": 0.09, "O204": 0.08, "O226": 0.07}, "hyperfine_couplings_MHz": [{"atom": "In248", "isotope": "In-115", "isotropic": 8355.3, "principal_values": [8264.3, 8269.2, 8532.4]}, {"atom": "O204", "isotope": "O-17", "isotropic": -103.0, "principal_values": [-125.6, -91.8, -91.7]}, {"atom": "O212", "isotope": "O-17", "isotropic": -86.1, "principal_values": [-116.3, -71.0, -70.9]}, {"atom": "O226", "isotope": "O-17", "isotropic": -83.1, "principal_values": [-105.8, -71.9, -71.5]}], "localised_orbitals": [{"eV": -0.3, "spin": "up", "filling": 1.0, "share_on_the_near_atoms": 0.71, "largest_shares": {"In248": 0.3, "O204": 0.08, "O212": 0.08, "O226": 0.06}}, {"eV": 1.39, "spin": "down", "filling": 0.0, "share_on_the_near_atoms": 0.72, "largest_shares": {"In248": 0.3, "O212": 0.07, "O204": 0.07, "O226": 0.06}}], "included_correction_for_periodic_images_eV": 0.03, "near_atoms_angstrom": {"In248": [-0.75, -0.43, -0.79], "O226": [0.85, -1.23, 0.23], "O219": [-0.22, 1.44, -1.75], "O203": [-0.15, -0.47, 2.36], "O204": [-1.9, 1.77, 0.28], "O143": [2.1, 1.53, -0.41], "Al235": [-0.17, -2.24, 1.38], "O220": [-0.37, -0.98, -2.83], "Al155": [1.77, -2.49, -0.53], "Al122": [1.52, 0.04, 2.74], "Al213": [-1.91, 2.03, -1.54], "Al158": [1.48, 2.02, -2.06], "Al216": [-1.37, 0.67, 2.92], "O139": [2.72, -0.75, -1.75], "O212": [-2.64, -1.17, -1.76], "O125": [0.35, 3.42, 0.44], "Al109": [-3.41, 0.73, 0.58], "Al236": [-0.42, 0.61, -3.6], "O238": [-3.01, 0.59, 2.37], "O172": [-3.61, 1.22, -1.31], "Al199": [-3.3, -2.28, -0.49], "Al225": [0.44, -2.41, -3.38], "O239": [-4.14, -0.88, 0.31], "Al179": [-3.38, 0.1, -2.91], "Al117": [-2.59, -2.42, -3.2], "O145": [-1.08, -3.38, -3.62], "O232": [-3.45, -3.4, -1.94], "O221": [-4.78, 1.92, 0.79], "O187": [5.16, 0.91, -0.63], "O201": [-3.43, -1.19, -4.07], "Al194": [5.42, 1.01, 1.25], "Al129": [-4.34, 3.19, 1.95], "Al184": [-5.32, 1.66, -1.43], "O214": [-5.12, 0.9, -3.21], "O215": [5.87, 3.26, -1.49]}}, "change of HSE06's formation energy in a cell of twice the area, eV": 0.14, "higher_forms_without_the_electronic_search": {"r²SCAN": [{"eV_higher": 0.25, "net_spin_moment_mu_B": 1, "new_bonds_angstrom": {"Al117–O212": 1.93, "O137–Al138": 2.03, "Al179–O212": 1.88, "O203–In248": 2.31, "O204–In248": 2.48, "O212–In248": 2.4, "O219–Al236": 2.16, "O219–In248": 2.14, "O226–In248": 2.06}, "broken_bonds_angstrom": {"Al109–O212": 3.0, "Al155–O164": 2.92}}]}}, {"charge": "−2", "formation_energy_eV": {"HSE06": 5.79, "HISS": 6.35, "r²SCAN": 5.22}, "in_HSE06": {"net_spin_moment_mu_B": 0, "atoms": [{"atom": "In248", "bonds_angstrom": {"O226": 2.114, "O220": 2.223, "O219": 2.297, "O212": 2.442, "Al109": 2.808}, "iao_charge": 0.72}, {"atom": "Al109", "bonds_angstrom": {"O239": 1.838, "O238": 1.852, "O204": 1.888, "O221": 1.978, "O172": 2.006, "In248": 2.808}, "iao_charge": 1.12, "iao_charge_in_the_clean_stack": 1.27}, {"atom": "O212", "bonds_angstrom": {"Al199": 1.782, "Al179": 1.823, "Al117": 1.847, "In248": 2.442}, "bond_angles_degrees": [91.2, 95.0, 100.4, 109.9, 119.8, 142.5], "iao_charge": -0.91, "iao_charge_in_the_clean_stack": -0.91}, {"atom": "Al117", "bonds_angstrom": {"O201": 1.724, "O232": 1.829, "O212": 1.847, "O145": 1.849}, "bond_angles_degrees": [79.3, 85.7, 103.9, 122.9, 128.7, 129.4], "iao_charge": 1.32, "iao_charge_in_the_clean_stack": 1.3}, {"atom": "O220", "bonds_angstrom": {"Al225": 1.729, "Al236": 1.767, "In248": 2.223}, "bond_angles_degrees": [99.6, 123.7, 131.8], "iao_charge": -0.9, "iao_charge_in_the_clean_stack": -0.92}, {"atom": "O139", "bonds_angstrom": {"Al189": 1.734, "Al223": 1.798, "Al190": 2.173}, "bond_angles_degrees": [112.0, 113.7, 121.3], "iao_charge": -0.89, "iao_charge_in_the_clean_stack": -0.89}, {"atom": "Al155", "bonds_angstrom": {"O226": 1.718, "O243": 1.742, "O174": 1.752, "O164": 1.794}, "bond_angles_degrees": [89.1, 104.8, 111.6, 112.3, 115.1, 119.5], "iao_charge": 1.34, "iao_charge_in_the_clean_stack": 1.34}, {"atom": "Al184", "bonds_angstrom": {"O215": 1.721, "O187": 1.735, "O172": 1.735, "O221": 1.849}, "bond_angles_degrees": [88.4, 89.6, 97.8, 108.3, 128.7, 131.2], "iao_charge": 1.37, "iao_charge_in_the_clean_stack": 1.35}], "new_bonds_angstrom": {"Al109–In248": 2.81, "Al117–O212": 1.85, "O137–Al138": 2.01, "O139–Al190": 2.17, "Al179–O212": 1.82, "O203–Al235": 2.07, "O212–In248": 2.44, "O219–Al236": 1.96, "O219–In248": 2.3, "O220–In248": 2.22, "O226–In248": 2.11}, "broken_bonds_angstrom": {"Al109–O212": 3.05, "Al117–O220": 2.63, "O139–Al155": 2.79, "Al184–O214": 2.65}, "largest_move_of_a_host_atom_angstrom": {"within 5 Å": 1.85, "beyond": 0.46}, "included_correction_for_periodic_images_eV": 0.17, "near_atoms_angstrom": {"In248": [-0.85, -0.35, -0.57], "O226": [0.79, -1.39, 0.25], "O219": [-0.15, 1.49, -1.75], "O203": [-0.14, -0.48, 2.41], "O143": [2.19, 1.43, -0.42], "Al235": [-0.28, -2.29, 1.41], "O220": [-0.39, -1.01, -2.64], "O204": [-2.01, 2.16, 0.26], "Al122": [1.52, 0.01, 2.76], "Al213": [-1.87, 2.05, -1.54], "Al216": [-1.32, 0.78, 2.84], "Al155": [1.62, -2.78, -0.33], "Al158": [1.57, 1.97, -2.07], "Al109": [-3.2, 0.72, 0.55], "O125": [0.47, 3.37, 0.37], "Al236": [-0.36, 0.56, -3.45], "O212": [-2.79, -1.18, -1.8], "Al189": [3.56, 0.33, -0.66], "O139": [3.1, -0.91, -1.79], "O238": [-2.99, 0.67, 2.39], "O164": [0.73, -3.78, 0.87], "O243": [1.07, -3.37, -1.88], "O172": [-3.59, 1.26, -1.35], "Al225": [0.42, -2.42, -3.25], "Al199": [-3.36, -2.25, -0.5], "O239": [-4.15, -0.84, 0.36], "O174": [3.33, -2.7, 0.0], "Al223": [2.64, -0.52, -3.48], "Al179": [-3.36, 0.09, -2.99], "Al117": [-2.55, -2.4, -3.17], "O145": [-1.06, -3.39, -3.61], "O221": [-4.76, 1.9, 0.8], "O232": [-3.41, -3.44, -1.93], "O187": [5.2, 1.0, -0.57], "Al190": [4.35, -2.69, -1.68], "O201": [-3.22, -1.19, -4.2], "Al184": [-5.19, 1.84, -0.99], "O215": [5.94, 3.34, -1.43]}}, "change of HSE06's formation energy in a cell of twice the area, eV": 0.31, "higher_forms_without_the_electronic_search": {"HSE06": [{"eV_higher": 0.05, "net_spin_moment_mu_B": 0, "new_bonds_angstrom": {"Al109–O226": 1.89, "Al117–O212": 1.91, "O133–Al245": 2.09, "Al155–In248": 2.66, "Al179–O212": 2.02, "O203–Al235": 1.91, "O212–In248": 2.2, "Al216–O226": 1.85, "O219–Al236": 2.15, "O219–In248": 2.09, "O220–In248": 2.35, "O226–In248": 2.28, "Al235–In248": 2.67}, "broken_bonds_angstrom": {"Al109–O212": 2.85, "Al155–O226": 4.12}}], "r²SCAN": [{"eV_higher": 0.03, "net_spin_moment_mu_B": 0, "new_bonds_angstrom": {"Al109–O226": 1.89, "Al117–O212": 1.92, "O133–Al245": 2.08, "Al155–In248": 2.66, "Al179–O212": 2.01, "O203–Al235": 1.92, "O212–In248": 2.21, "Al216–O226": 1.85, "O219–Al236": 2.13, "O219–In248": 2.1, "O220–In248": 2.36, "O226–In248": 2.3, "Al235–In248": 2.66}, "broken_bonds_angstrom": {"Al109–O212": 2.85, "Al155–O226": 4.15}}, {"eV_higher": 0.08, "net_spin_moment_mu_B": 0, "new_bonds_angstrom": {"Al109–In248": 2.67, "Al117–O212": 1.86, "O137–Al138": 1.97, "Al179–O212": 1.8, "O203–In248": 2.4, "O219–Al236": 2.02, "O219–In248": 2.28, "O226–In248": 2.1}, "broken_bonds_angstrom": {"Al109–O212": 3.02, "O137–Al157": 2.3, "Al155–O164": 2.96, "Al184–O214": 2.67}}, {"eV_higher": 0.3, "net_spin_moment_mu_B": 0, "new_bonds_angstrom": {"O110–Al122": 2.06, "Al117–O212": 1.92, "Al155–In248": 2.61, "Al179–O212": 1.9, "O203–In248": 2.16, "Al216–O226": 1.81, "O219–Al236": 2.14, "O219–In248": 2.1, "O226–In248": 2.23}, "broken_bonds_angstrom": {"Al109–O212": 2.9, "O139–Al155": 2.56, "Al147–O205": 2.81, "Al155–O226": 3.78, "Al188–O231": 2.35}}]}}], "to_add_to_HSE06's_formation_energies_eV": {"with Al from amorphous Al₂O₃ that is in equilibrium with the element O": -7.49}, "agreement_of_the_functionals": {"formation_energies_of_one_sign": "3 of 3"}, "run_times": ["r²SCAN relaxation in our DFT code, 21 runs (247 atoms): 162 to 1,755 s each on 16 vCPUs (AMD EPYC, AMD EPYC 9755, Intel Xeon, Intel Xeon 6975P-C).", "search of the defect's forms with the learned potential PET-MAD, 2 runs (247 atoms): 222 to 323 s each on 16 vCPUs (AMD EPYC, Intel Xeon).", "r²SCAN single point with a search for lower states in our DFT code, 6 runs (247 atoms): 108 to 509 s each on 32 vCPUs (AMD EPYC, AMD EPYC 9755, Intel Xeon).", "r²SCAN rough single points on the proposed forms in our DFT code, 4 runs (247 atoms): 69 to 328 s each on 16 vCPUs (AMD EPYC, Intel Xeon).", "relaxations with a learned potential, and not DFT, 6 runs (247 atoms): 7 to 14 s each on one shared H100.", "HSE06 relaxation in our DFT code, 5 runs (247 atoms): 280 to 1,389 s each on 32 vCPUs (AMD EPYC, Intel Xeon).", "HSE06 single point with a search for lower states in our DFT code (247 atoms): 54 s on one H200.", "HSE06 single point with a search for lower states in our DFT code, 4 runs (247 atoms): 57 to 261 s each on one H100.", "HISS single point with a search for lower states in our DFT code, 3 runs (247 atoms): 69 to 86 s each on one H100.", "HISS single point with a search for lower states in our DFT code (247 atoms): 81 s on one H200.", "TASK single point with a search for lower states in our DFT code, 3 runs (247 atoms): 15 to 35 s each on one H100.", "TASK single point with a search for lower states in our DFT code (247 atoms): 102 s on 32 vCPUs (AMD EPYC).", "r²SCAN relaxation in our DFT code (247 atoms): 17 s on one H100.", "HSE06 relaxation in our DFT code (494 atoms): 60 s on one H200.", "HSE06 relaxation in our DFT code, 3 runs (494 atoms): 76 to 176 s each on one H100."]}